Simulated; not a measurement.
{"material": "amorphous Hf₅₅Ti₃₀Y₁₅ oxide", "nominal_atomic_percent": {"Hf": 18.8, "O": 65.81, "Ti": 10.26, "Y": 5.13}, "how_its_cells_were_made": "The learned potential PET-MAD-S 1.6 cooled 6 melts of about 101 atoms (starting temperature 4100 to 4400 K) at 89 to 97 K/ps, with its pressure corrected to DFT's, to 45% of their starting temperature, and then to 300 K in a few ps. VASP, in r²SCAN+rVV10 without spin, then relaxed each glass's atoms and volume at 0 K. Springs kept the hot anions from pairing. So fast a quench leaves more disorder than a real glass has, and the composition may really crystallise or unmix.", "cell": "Number 2 of 6. One cell's values scatter about the glass's.", "atoms_in_the_cell": {"Hf": 19, "O": 66, "Ti": 11, "Y": 4}, "structure": {"method": "A learned potential's quench, last relaxed in r²SCAN+rVV10 by our DFT code.", "cubic_cell_side_angstrom": 10.668, "positions_angstrom": {"Hf": [[8.8, 8.83, 3.64], [8.42, 3.14, 7.15], [10.07, 1.04, 9.08], [10.1, 0.4, 5.76], [1.18, 1.16, 1.09], [1.0, 7.43, 8.66], [1.95, 1.79, 7.25], [6.82, 6.02, 1.57], [0.83, 2.97, 4.31], [4.03, 0.33, 2.43], [4.73, 3.1, 1.03], [3.39, 4.65, 6.96], [9.24, 3.86, 0.15], [1.63, 4.32, 10.41], [8.32, 3.61, 3.81], [5.74, 9.12, 10.31], [9.66, 8.99, 0.16], [1.44, 8.71, 3.26], [8.12, 6.47, 9.1]], "O": [[1.62, 3.72, 6.12], [7.12, 7.9, 2.64], [9.81, 7.43, 9.58], [8.06, 10.65, 3.21], [0.28, 4.87, 1.28], [3.79, 1.68, 3.97], [5.3, 8.59, 8.19], [6.6, 7.19, 10.18], [2.09, 10.23, 2.01], [6.52, 5.85, 7.87], [8.11, 4.36, 8.98], [10.15, 4.57, 3.89], [2.11, 3.58, 8.58], [4.87, 6.71, 2.07], [1.27, 1.29, 5.37], [2.02, 7.07, 2.08], [10.63, 9.62, 4.38], [4.18, 7.53, 10.21], [0.48, 1.92, 2.7], [6.67, 2.09, 4.46], [7.63, 4.16, 5.65], [1.68, 5.89, 7.35], [3.2, 0.17, 7.39], [4.86, 9.31, 1.54], [1.97, 6.31, 10.12], [10.61, 4.96, 9.32], [5.23, 3.75, 2.87], [0.45, 0.15, 7.42], [2.52, 8.49, 7.92], [8.49, 5.77, 0.5], [4.73, 4.57, 5.4], [3.34, 4.69, 0.81], [4.21, 6.66, 6.83], [8.3, 9.88, 5.55], [10.56, 7.81, 6.92], [4.4, 4.92, 8.74], [9.66, 5.12, 6.78], [7.34, 5.28, 3.32], [8.53, 2.09, 9.98], [10.45, 2.69, 7.77], [3.06, 1.93, 1.23], [0.67, 6.95, 4.26], [5.57, 7.86, 4.86], [6.65, 10.53, 9.11], [7.71, 9.44, 0.53], [5.47, 10.19, 3.78], [8.61, 1.06, 7.26], [8.42, 3.04, 1.85], [10.09, 8.46, 2.1], [0.31, 2.73, 10.64], [9.16, 9.93, 8.96], [5.07, 2.59, 9.76], [8.6, 7.21, 4.94], [9.53, 2.33, 5.08], [10.09, 0.28, 0.49], [3.15, 8.96, 4.14], [1.08, 9.06, 9.99], [6.01, 10.55, 6.43], [3.83, 2.6, 6.87], [7.87, 8.06, 7.76], [6.15, 4.5, 0.32], [2.03, 4.38, 3.43], [5.62, 1.31, 1.54], [1.57, 0.99, 9.42], [6.5, 2.86, 7.69], [4.05, 10.34, 9.88]], "Ti": [[0.51, 4.46, 7.63], [2.49, 10.0, 9.05], [7.72, 9.83, 7.7], [6.8, 0.26, 4.76], [3.32, 6.57, 0.83], [0.88, 5.56, 2.87], [10.15, 6.66, 5.7], [5.37, 8.26, 3.1], [6.04, 4.02, 9.06], [4.94, 2.98, 4.42], [4.98, 6.85, 8.49]], "Y": [[6.49, 6.04, 5.57], [5.1, 1.11, 8.11], [7.79, 0.93, 1.13], [4.08, 8.94, 6.23]]}}, "density": {"method": "The volume that VASP's r²SCAN+rVV10 gave after the learned potential's quench.", "known_error": "It was 4% from the measured density (root mean square) in 45 oxide glasses and dense films.", "g_per_cm3": 7.29}, "thermal_conductivity": {"method": "Calculated by the harmonic theory of Allen and Feldman, in r²SCAN+rVV10 without spin, by our plane-wave PAW DFT code. That relaxed the cell's atoms again at its volume, to 0.003 eV/Å, and found its force constants by perturbation theory, at 500 eV and Γ. They were interpolated to 4×4×4 wavevectors, with the long-ranged forces of the Born charges. A mode's diffusivity sums its couplings to the others by the heat flux, and we gave that sum's delta function a Gaussian's standard deviation of 1.2 meV, which is four spacings of the lower half of the modes. The modes have Bose–Einstein statistics, and the structure is frozen at every temperature. Anharmonicity, the long free paths of sound waves, any electrons' heat and a film's interfaces are left out.", "known_error": "It usually reads low, and it failed its check on films. For about 55 bulk oxide glasses at room temperature, it gave a median 0.8 of the measured value, and 0.65 to 1.1 for eight in ten. About a quarter of those were measured as diffusivities, which we multiplied by our own heat capacities. For 19 oxide and nitride films the median was 0.8 too, but that range was 0.5 to 1.6, and it predicted the changes between one laboratory's films no better than assuming none. In–Zn and In–Ga–Zn oxides read 0.45 to 0.75, and no oxide of Hf or Zr could be checked. Other temperatures are nearly unchecked, and the cold values can be much lower still, as Si₃N₄'s was at 100 K.", "cautions": ["Some of these results are doubtful; see the notes after them."], "at_300_k_w_per_m_k": 0.844, "along_x_y_and_z_at_300_k_w_per_m_k": [0.822, 0.861, 0.85], "by_temperature_w_per_m_k": {"100 K": 0.399, "150 K": 0.561, "200 K": 0.686, "250 K": 0.778, "300 K": 0.844, "400 K": 0.929, "500 K": 0.977, "600 K": 1.01}, "notes_on_the_results": {"cautions": ["In this cell, some interpolated modes away from Γ are imaginary, and are left out."]}}, "dielectric_response": {"method": "Perturbation theory in r²SCAN+rVV10 by our DFT code, on a shifted 2×2×2 mesh, with the ions' part from the harmonic modes at Γ. One soft mode can dominate that part in a cell.", "known_error": "These weren't themselves checked against measurements. In 356 oxide cells both constants were a median 2% above those of a method in VASP, whose static constant erred by about 25% against measured oxides. That one was 1.6 to 1.8 times too high for five of nine films with much La or Zr, and only 0.4 to 0.6 of the four highest measured constants, those of Nb₂O₅, SrTa₂O₆, LaLuO₃ and a bismuth borate.", "electronic_dielectric_constant": 4.58, "static_dielectric_constant": 21.3, "mean_born_charges_e": {"Hf": 5.12, "O": -2.5, "Ti": 4.66, "Y": 4.16}}, "run_times": ["r²SCAN+rVV10 relaxation, perturbation theory with a field and Allen–Feldman sums in our DFT code (100 atoms): 813 s on 16 vCPUs (AMD EPYC)."]}